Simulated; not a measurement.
{"formula": "Sr9Cu2Zn4O14", "space_group": "C2/m", "property": "point defect", "of": {"defect": "Zn on Sr's site", "site": ["Sr", "4i", 0.1862, 0, 0.7251]}, "method": {"name": "r²SCAN supercell at one k-point, searched from several starting structures in PBEsol, relaxed in VASP, given its energies by single points in our DFT code, corrected for its size, and set against HSE06's band edges", "program": "VASP 6.6.1 for the supercells' structures, with our DFT code for their energies, our DFT code for the band edges and the permittivity, and pydefect 0.10.1 for the correction", "known_error": "This sort of defect wasn't checked systematically, but donors' levels deeper than 0.1 eV were 0.4 eV from measured ones on average, and anion vacancies' 0.6 eV, and localised holes were up to 0.8 eV too deep; formation energies were 0.5 eV off for Schottky and Frenkel pairs, nearly all in halides, and a like calculation of neutral oxygen vacancies was 0.8 eV off. All those tests but the oxygen vacancies' had VASP's energies for the supercells, and not our DFT code's. The cells weren't relaxed again in our DFT code, which would usually change the energies only slightly. A capture's relaxation and emission peak are more sensitive to that."}, "notes": ["O₂ is taken as no richer than at 1000 K and 1 bar, and all else is at 0 K.", "The remaining notes are on the crystal's structure and ground state.", "r²SCAN binds monovalent Cu in oxides too weakly against divalent Cu and the metal, by about 0.1 eV for each Cu atom in our test against measurement. So it makes Cu₂O unstable against CuO and Cu, though the real one is stable.", "r²SCAN puts Cu's and Ag's filled d levels too high, so such a compound's gap is typically 0.8 to 1.5 eV too narrow, and can close."], "caution": "Some of these results are doubtful; see the notes after them.", "structure": {"cell": {"a": 22.109, "b": 3.614, "c": 11.298, "beta": 98.62}, "sites": [["Sr", "2a", 0, 0, 0], ["Sr", "4i", 0.0096, 0, 0.3087], ["Sr", "4i", 0.1866, 0, 0.3977], ["Sr", "4i", 0.1862, 0, 0.7251], ["Sr", "4i", 0.1934, 0, 0.0703], ["Cu", "4i", 0.3933, 0, 0.1238], ["Zn", "4i", 0.3899, 0, 0.7972], ["Zn", "4i", 0.3975, 0, 0.4616], ["O", "4i", 0.0811, 0, 0.5906], ["O", "4i", 0.0936, 0, 0.1437], ["O", "4i", 0.2974, 0, 0.7689], ["O", "4i", 0.3033, 0, 0.4297], ["O", "4i", 0.3095, 0, 0.0986], ["O", "4i", 0.4114, 0, 0.6355], ["O", "4i", 0.4748, 0, 0.1497]], "relaxed_in": "r²SCAN", "starting_structure": "a measured one from the Crystallography Open Database"}, "values": {"host_band_gap_eV": 3.63, "stable_charges": [1, 0, -1, -2], "transition_levels": [{"charges": "+1/0", "above_valence_band_eV": 0.93, "below_conduction_band_eV": 2.7, "kind": "hole localised at the defect"}, {"charges": "0/-1", "above_valence_band_eV": 3.47, "below_conduction_band_eV": 0.16}, {"charges": "-1/-2", "above_valence_band_eV": 3.52, "below_conduction_band_eV": 0.11}], "formation_energy_with_fermi_level_at_valence_band_top_eV": {"+2": null, "+1": 0.26, "0": 1.19, "-1": 4.67, "-2": 8.19}, "formation_energy_with_fermi_level_in_mid_gap_eV": 1.19, "growth_for_these_energies": {"favours_the_defect": "most", "chemical_potentials_from_elements_at_0_K_eV": {"Zn": -1.34, "Sr": -3.95}, "in_equilibrium_with": ["solid SrO from the Materials Project", "solid SrZnO₂ from the Materials Project"]}, "unpaired_electrons": {"+1": 1, "0": 0, "-1": 1, "-2": 0}, "capture_of_a_carrier": {"charge_before": 1, "captures": "electron", "zero_phonon_line_eV": 2.7, "relaxation_energy_eV": 0.77, "mean_phonon_energy_meV": 55, "huang_rhys_factor": 13.8, "classical_barrier_to_nonradiative_capture_eV": 1.22, "emission_peak_if_radiative_eV": 1.94, "emission_width_at_300_K_eV": 0.55}}, "ground_state": {"method": "r²SCAN", "program": "our DFT code", "energy_above_hull_meV_per_atom": 2, "magnetic_order": "none"}, "notes_on_the_results": {"notes": ["Charges from +2 to −2 were calculated, in a supercell of 87 atoms whose images lie 10.8 Å apart. There, at one mean-value k-point, away from Γ, VASP relaxed 20 defect structures with PBEsol, and then, with r²SCAN, the best at each charge that the defect held. A relaxation stops, often at its first step in the second functional, once it is predicted to gain under 4 meV more in the first or 8 meV in the second, and that gain is counted. One that runs out of steps may have up to 50 meV left. The size correction (after Kumagai and Oba) uses a static permittivity of 12.0 to 13.2 by axis. Of three sites it is on the one that is lowest at a charge of 0, by 0.14 and 0.37 eV in PBEsol. Its other charges were started only there, and on another site its levels may differ. Of the five sites that Sr has, only three were calculated.", "Aligned by the mean electrostatic potential, HSE06's valence-band top lies 1.03 eV below r²SCAN's, and its conduction-band bottom 0.26 eV above r²SCAN's, whose gap is 2.34 eV with the supercell's settings. Unless it is said below, a deep level stays put while those edges move, so its depth changes by that edge's shift.", "The formation energies and levels are from single points in our DFT code with r²SCAN, at the same k-point, on the structures that VASP relaxed: the perfect cell's and the defect's at charges of +2, +1, 0, −1 and −2, and also as the trapped hole distorts it. The elements' energies are our DFT code's too, as the chemical potentials are. The structures, the spins, the orbitals that decide which states count and the relaxation that follows a capture are VASP's. So are r²SCAN's own gap and band edges above, and the energy by which the perfect crystal traps a carrier, which therefore compares only roughly with the energies here.", "At the level (+1/0) the hole is localised on a single Cu (one with 2 O neighbours). Its energy is taken from the orbital that it empties, in the distorted cell with that orbital filled, since r²SCAN would spread it out, and moves with the valence-band top from r²SCAN to HSE06.", "At a charge of 0, it has 4 O at 2.04 to 2.21 Å, where Sr had 6 O at 2.43 to 2.68 Å (of which 2 O are now 3.38 Å away), and lies 0.7 Å off the site. At a charge of −1, with one unpaired electron and 31% of the atoms' spin on one Zn, it has 3 O at 2.07 to 2.10 Å, where Sr had 6 O at 2.43 to 2.68 Å (of which 3 O are now 3.31 Å away), and lies 0.6 Å off the site. At a charge of −2, it has 2 Cu at 2.70 Å, 6 O at 2.83 to 3.11 Å, 2 Zn at 2.93 Å and 4 Sr at 3.56 to 3.69 Å, where Sr had 6 O at 2.43 to 2.68 Å and 3 Sr at 3.61 to 3.88 Å, and lies 0.7 Å off the site. At a charge of +1 the defect has the localised hole. 69% of its orbital is on one Cu, with 27% in all on two O nearby. The Cu's 2 bonds to O, of 1.80 to 1.83 Å, shorten by 0.07 Å. The angle between those two bonds closes from 177° to 165°.", "These energies put the crystal 2 meV per atom above its competing phases of other formulas, which is within the functional's error, so it is taken as level with them, which narrows the chemical potentials' range or fixes them.", "At a charge of +1 the defect can capture an electron from the conduction-band bottom, which frees 2.70 eV. The atoms then move, by 2.6 amu^½ Å in mass-weighted distance, and give 0.77 eV to phonons, so the emission peaks at 1.94 eV. Of that relaxation, 0.31 eV is the correction for the cell's size, mostly for the ions' polarisation beyond it. The motion and its forces are only those within the cell. By the forces that set off that motion, the phonons' mean energy is 55 meV, and so the Huang–Rhys factor is 14. That makes the band 0.48 eV wide at half its height in the cold, and 0.55 eV at 300 K. The two states' parabolas cross 1.2 eV up, which is the classical barrier to capture without light. Any error in HSE06's gap passes into these energies. Stiff modes rule the phonons' mean energy, so the Huang–Rhys factor is a lower bound. In our tests in GaN, this method's emission peaks were 0.15 to 0.9 eV too low.", "That near the conduction-band bottom, and at so high a charge, (−1/−2) may not lie in the gap at all, given the error of the correction for the cell's size.", "By this method a hole also traps itself in the perfect crystal, by 0.60 eV, so no more than the rest of its depth binds it to the defect.", "The level (0/−1) lies inside r²SCAN's own conduction band, and would leave the gap if it moved with that edge to HSE06's. The level (−1/−2) lies inside r²SCAN's own conduction band, and would leave the gap if it moved with that edge to HSE06's. The charge −1 is stable by only 0.02 eV, which is within this method's error, so it may not be stable at all. An electron that might trap itself beside it wasn't sought. Only the nearest neighbours are listed, so longer bonds may be left out. HSE06 often makes so wide a gap too narrow, by a few tenths of an eV or, in the widest, by over 2 eV, so levels may lie further from one edge or both than is given, and one just inside the true gap may be missed. The edges' error also passes into the formation energies of charged states, and of those with a shallow or localised carrier.", "With two or more holes, this defect may have a lower structure than the search found, since the atoms around it can then bond or move in more ways than were tried. So the values that this is likeliest to change aren't given, and the others are for the structures that were found."]}, "run_times": {"this_property": ["Our DFT code, r²SCAN single point (29 atoms, 40 k-points): 28 s on 4 vCPUs (AMD EPYC).", "Our DFT code, HSE06 single point with band energies (29 atoms, 40 k-points, bands at 2 k-points): 4.3 min on 32 vCPUs (AMD EPYC).", "Our DFT code, r²SCAN single point with band energies (29 atoms, 60 k-points, bands at 4 k-points): 11 s on 16 vCPUs (AMD EPYC).", "Our DFT code, r²SCAN DFPT Γ-point phonons, permittivity and Born charges with their ground state (29 atoms, 40 k-points, further k-points of its own for the field's response): 3.1 min on 16 vCPUs (AMD EPYC).", "pydefect, finite-size charge corrections, 26 runs: 2 to 7 s each on 4 vCPUs (AMD EPYC), summing to 82 s.", "Our DFT code, r²SCAN single point, 7 runs (87 atoms, 1 k-point): from 44 s to 2.2 min (spin-polarised, charged cell) on 4 vCPUs (Intel Xeon), summing to 7.9 min.", "Our DFT code, r²SCAN single point with band energies (29 atoms, 60 k-points, bands at 13 k-points): 74 s on 4 vCPUs (Intel Xeon).", "Its runs, timed or not, include those on the perfect crystal, and any on an element, but not those behind its hull of competing phases."]}}